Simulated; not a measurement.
{"formula": "Fe3Al", "space_group": "Pm-3n", "property": "relaxed structure and formation energy", "method": {"name": "r²SCAN", "program": "dft", "known_error": "On magnetic metals in our tests, it missed measured formation enthalpies by 0.08 eV per atom and volumes by 2% on average. Its competing phases and elements may have used any of our builds. Put on one zero, their energies agreed within 0.13 meV per atom in nine of ten, but about one magnetic run in fifty ended in another state."}, "notes": ["A learned potential took the relaxation's first steps, and DFT finished it. No distortion of lower symmetry was looked for, except any that an order of spins or orbitals brings, so the crystal may be unstable against one.", "The hull is built from a list of measured and predicted phases of these elements, in the same method. Most of those were relaxed by a learned potential and then loosely by DFT, which in a few left the potential's cell as it was.", "In our tests the cohesive energies of 22 transition metals missed by 0.4 eV per atom on average, and a compound carries its elements' errors in proportion.", "The states at the Fermi level are averaged over about 0.1 eV.", "The formation energy is relative to ferromagnetic bcc Fe and fcc Al.", "r²SCAN puts the magnetic metals Cr, Fe and Co too low in energy beside many of their compounds, so one that has been made can seem unstable, most of all where that element is among its competing phases. In our tests, the formation energies of CoSb, Co₂P, Zr₂Co, HfCo₂, FeGe, FeSi and Cr₃Si lay about 0.1 to 0.2 eV per atom above measured ones, but those of Pt's alloys with Cr or Fe (CrPt₃, FePt, FePt₃ and Fe₃Pt) lay about as far below.", "r²SCAN can give a metal moments that are too large, or that the real one lacks, and can choose the wrong order."], "caution": "Some of these results are doubtful; see the notes after them.", "structure": {"cell": {"a": 4.616}, "sites": [["Fe", "6c", 0.25, 0, 0.5], ["Al", "2a", 0, 0, 0]], "relaxed_in": "r²SCAN", "before_relaxation": {"source": "a calculated one from the Alexandria database", "space_group": "Pm-3n", "cell": {"a": 4.591}, "sites": [["Fe", "6c", 0.25, 0, 0.5], ["Al", "2a", 0, 0, 0]]}}, "values": {"formation_energy_eV_per_atom": -0.106, "energy_above_hull_meV_per_atom": 81, "cohesive_energy_eV_per_atom": 4.5, "band_gap_eV": 0.0, "states_at_fermi_level_per_eV_per_atom": 0.5, "unenhanced_sommerfeld_coefficient_mJ_per_K2_per_mol_of_atoms": 1.19, "density_g_per_cm3": 6.57, "volume_Å3_per_atom": 12.29, "magnetic_order": "ferromagnetic", "kind_of_order_is_decided_in_this_method": true, "net_moment_μB_per_formula_unit": 7.29, "dimensions_of_bonding": 3, "is_polar": false, "nearest_neighbours_Å": {"Fe–Fe": 2.31, "Fe–Al": 2.58}, "neighbours": {"Fe": "10 Fe (2 at 2.31 and 8 at 2.83 Å) and 4 Al at 2.58 Å", "Al": "12 Fe at 2.58 Å [icosahedron]"}, "shortest_distances_of_other_pairs_Å": {"Al–Al": 4.0}, "lowest_mixture_of_other_formulas": [{"formula": "Fe2Al", "space_group": "P-3m1", "share_of_atoms": 0.5, "formation_energy_eV_per_atom": -0.227, "structure_is_from": "Alexandria"}, {"formula": "Fe5Al", "space_group": "C2/m", "share_of_atoms": 0.5, "formation_energy_eV_per_atom": -0.138, "structure_is_by_analogy": true}], "energy_above_that_mixture_meV_per_atom": 76}, "measured": ["Measured on Fe3Al (Fm-3m): band gap 0 eV (metallic, no gap).", "Measured on Fe3Al (Fm-3m): density 6.72 g/cm³.", "Measured on Fe3Al (Fm-3m): density 6.7 g/cm³.", "Measured on Fe3Al (Fm-3m): formation enthalpy -78 kJ/mol (assessed experimental data).", "Measured on Fe3Al (Fm-3m): saturation moment per atom 1.3 μB."], "notes_on_the_results": {"notes": ["The crystal lies 81 meV per atom above another structure of this formula, one from our own calculations in space group R-3m. That structure has a formation energy of −0.188 eV per atom and 12.2 Å³ per atom, and is listed with 8 atoms in its primitive cell. On its own mesh of k-points, that structure's gap is zero in r²SCAN.", "Another structure of this formula, one from the Materials Project in space group Fm-3m, lies 35 meV per atom below the crystal."]}, "run_times": {"relaxation_and_ground_state": ["The learned potential PET-OMat, first guess at the structure, which DFT may not use (8 atoms): 9 s on 4 vCPUs (Intel Xeon).", "r²SCAN single point, 9 runs: from 6 s (8 atoms, 5×5×5 k-mesh, spin-polarised) to 32 s (16 atoms, 250 k-points, spin-polarised, light settings) on 4 vCPUs, summing to 2.7 min.", "r²SCAN single point, 4 runs (16 atoms, spin-polarised): from 7 s (6×6×6 k-mesh, light settings) to 16 s (480 k-points) on 16 vCPUs (AMD EPYC), summing to 42 s.", "r²SCAN relaxation, 3 runs (spin-polarised): from 7 s (8 atoms, 500 k-points, 6 steps) to 19 s (16 atoms, 180 k-points, 7 steps) on 16 vCPUs (AMD EPYC), summing to 43 s.", "r²SCAN single point with band energies, 2 runs (8 atoms, 11×11×11 k-mesh, bands at 91 k-points, spin-polarised): 10 to 12 s each on 16 vCPUs (AMD EPYC).", "Together these used 40 vCPU-minutes."]}}